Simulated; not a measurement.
{"material": "amorphous SiO₂/largely crystalline HfO₂ with an oxide layer of 50% B and 50% Bi", "family": "dipole layers between amorphous silica and largely crystalline hafnia", "design": {"dopant": "Bi", "codopant": "B", "share": 50}, "added_cations_1e14_per_cm2": {"B": 3.63, "Bi": 3.63}, "method": "Learned potentials made this structure. NEP89 quenched the two films, and PET-MAD relaxed them, and then, with every mass set to 25 u, melted the middle of the stack at 5000 K, held it at 3200 K for 4.5 ps, cooled it to 1400 K in 9 ps and then to 100 K, and relaxed it. r²SCAN at 500 eV (PAW, Γ point, dipole correction) then relaxed it for up to 12 steps, towards 0.12 eV/Å. Atoms tagged 0 stayed where the potentials put them, and those tagged 2 moved as one body. The undoped stacks' and crystalline oxides' values were calculated beforehand in the DFT code, with the same PAW files. A threshold shift is the vacuum step of a blank, which is the same stack with a layer of HfO₂, less this stack's.", "check_against_measurements": "This method missed its check: for six elements, differences between mean shifts were 0.32 V off, where 0.25 was allowed and predicting no change gives 0.44. That supports a large change's direction, and not its size. The other quantities are unchecked. No measured shift was compared for B. No measured shift was compared for Bi.", "limits": "There is no silicon channel, gate metal or fixed charge, and the layer was put at the interface by hand. The potentials have no explicit long-range electrostatics. PET-MAD's energies favour large dipoles more than r²SCAN's do, so it probably exaggerates differences between layers. The slab's free faces can set its gap. The melt's height is fixed by an assumed volume for each oxide, which the added thickness mostly repeats.", "note": "This is one small glass. Its step scatters from glass to glass by 0.6 to 1.2 V, depending on the layer, so only the mean of many is a prediction. A state's shares are as the DFT code divides it among the atoms, and another division would give other shares.", "zero_of_the_shifts": "The blank only adds HfO₂ to HfO₂, which should shift nothing, yet its vacuum step lies 0.26 ± 0.05 V from that of the stack with no layer, for an unknown cause. So the zero of these shifts is unsure by about that much, and those from the blank were mostly more negative than the measured ones.", "threshold_shift_of_all_cells_V": {"mean": -0.601, "standard_error": 0.066, "cells": 128, "mean_from_the_stack_with_no_layer": -0.336}, "r2SCAN": {"vacuum_step_hafnia_less_silica_eV": -0.723, "slab_gap_eV": 3.877, "highest_filled_state_shares": {"O": 0.95, "Si": 0.0, "Hf": 0.04, "B": 0.0, "Bi": 0.0}, "lowest_empty_state_shares": {"O": 0.44, "Si": 0.01, "Hf": 0.05, "B": 0.01, "Bi": 0.48}, "threshold_shift_V": -0.284, "largest_force_left_eV_per_angstrom": 0.369, "dopants": {"B": {"effective_coordination_number": 2.94, "oxygen_bond_angstrom": 1.369, "share_of_its_oxygens_on_Si": 0.27, "share_of_its_oxygens_on_Hf": 0.36}, "Bi": {"effective_coordination_number": 4.01, "oxygen_bond_angstrom": 2.219, "share_of_its_oxygens_on_Si": 0.19, "share_of_its_oxygens_on_Hf": 0.69}}, "Si_O_Si_bridges": 45, "oxygens_on_one_Si": 6, "O_O_bonds": 0}, "structure_from_the_learned_potentials": {"cell_angstrom": [10.5, 10.5, 29.0], "elements": "O Si O Si O O O O O O Si O Si O O O O Si O Si O O O Si O O Si O O O O Si Si Si O O Si O Si O O O O O O O Si Si Si O Si O Si Si O Si O O O O Si O Si Si O O O O O O Si O O Hf O O Hf Hf Hf Hf O Hf O O Hf O Hf Hf Hf Hf O Hf O O O Hf O O Hf Hf O O O O O O O O O O O Hf Hf O O O O O Hf O Hf Hf O Hf Hf O O O Hf O O O O O O O Hf O O O O O O O O B O O Bi B O O O Bi O O B O O Bi B O O Bi", "tags": "01110011101001001010010001100110000011100011000111010000011110111111101121121222211212222111122112211222212212121121222121121112222112111112121111111111111111111111", "positions_angstrom": [[3.092, 1.121, 7.603], [7.355, 8.455, 11.046], [5.25, 5.999, 9.911], [5.485, 1.421, 11.074], [2.183, 6.984, 5.812], [3.866, 6.94, 7.853], [1.89, 2.045, 9.796], [7.005, 8.852, 9.553], [1.871, 8.039, 11.082], [9.058, 6.115, 8.521], [0.894, 9.176, 10.314], [5.565, 9.463, 7.445], [1.804, 0.98, 8.569], [0.088, 6.147, 10.656], [3.583, 2.873, 5.789], [0.832, 9.074, 6.451], [8.966, 1.274, 10.074], [8.568, 6.41, 7.011], [1.866, 10.011, 9.349], [7.041, 9.083, 8.007], [3.903, 4.361, 8.086], [1.592, 5.65, 12.614], [1.005, 6.893, 8.124], [4.42, 4.039, 6.572], [9.868, 6.897, 6.122], [6.025, 7.867, 11.775], [7.621, 1.709, 13.468], [9.535, 0.22, 5.443], [8.294, 2.97, 8.072], [0.123, 10.147, 11.359], [4.22, 2.465, 11.101], [8.001, 0.454, 5.975], [0.483, 0.132, 6.177], [3.167, 1.306, 5.998], [6.786, 10.088, 5.238], [8.024, 4.979, 6.388], [2.378, 6.432, 11.42], [6.336, 5.22, 12.144], [7.706, 4.349, 12.221], [7.524, 7.674, 7.253], [7.779, 2.079, 5.797], [0.487, 0.898, 7.624], [4.934, 10.422, 10.973], [9.012, 5.242, 12.626], [7.997, 10.326, 7.505], [5.934, 3.531, 6.779], [3.774, 6.914, 6.208], [7.937, 2.471, 9.628], [2.613, 2.171, 11.282], [10.169, 8.442, 9.538], [7.532, 3.424, 6.721], [3.885, 6.601, 12.078], [3.947, 5.738, 8.959], [5.308, 9.598, 5.848], [4.627, 8.132, 5.497], [0.841, 7.464, 6.6], [4.285, 0.281, 5.431], [6.437, 1.853, 9.809], [6.328, 1.449, 12.496], [8.034, 9.745, 11.711], [9.18, 0.382, 11.424], [4.343, 5.45, 5.744], [10.308, 6.844, 9.208], [5.395, 6.366, 11.504], [8.015, 3.656, 10.77], [2.683, 3.51, 18.116], [2.439, 0.833, 12.182], [2.676, 5.721, 9.99], [9.032, 1.348, 12.698], [1.712, 0.873, 5.366], [9.582, 6.56, 11.915], [7.648, 3.35, 13.51], [3.832, 3.28, 21.756], [6.8, 8.698, 18.188], [10.467, 9.93, 17.68], [9.032, 8.527, 23.71], [1.442, 8.448, 18.194], [10.329, 3.276, 23.339], [2.418, 8.528, 22.238], [5.081, 3.276, 23.34], [6.553, 10.276, 21.948], [6.617, 1.556, 18.625], [1.552, 8.627, 13.871], [9.082, 6.775, 21.753], [9.421, 10.253, 19.599], [9.032, 1.529, 23.71], [10.329, 6.775, 23.338], [10.33, 10.275, 23.339], [7.666, 1.526, 22.235], [1.419, 5.118, 18.521], [2.692, 10.138, 18.168], [4.007, 3.257, 19.618], [1.86, 8.43, 16.215], [9.081, 10.275, 21.753], [3.783, 8.529, 23.714], [6.699, 4.854, 18.312], [10.46, 1.567, 19.49], [3.783, 5.033, 23.714], [2.417, 5.029, 22.239], [3.978, 6.826, 19.706], [5.396, 7.753, 16.804], [0.974, 5.026, 23.761], [3.783, 1.529, 23.713], [9.033, 5.028, 23.711], [1.304, 6.778, 21.95], [2.715, 6.708, 18.166], [9.083, 3.276, 21.752], [6.226, 8.525, 23.758], [0.094, 3.761, 17.668], [6.554, 3.276, 21.95], [7.973, 3.212, 18.069], [5.08, 10.275, 23.34], [9.12, 10.375, 16.09], [7.956, 8.671, 19.98], [6.225, 1.526, 23.761], [10.122, 7.644, 12.942], [1.304, 3.276, 21.951], [1.304, 10.278, 21.95], [7.667, 5.026, 22.235], [7.984, 1.575, 20.149], [2.416, 1.528, 22.239], [9.28, 6.801, 19.588], [10.49, 8.536, 19.809], [7.666, 8.527, 22.235], [4.064, 10.245, 19.604], [7.59, 8.97, 16.258], [5.213, 1.488, 20.046], [3.832, 10.278, 21.755], [5.08, 6.776, 23.339], [6.553, 6.776, 21.948], [3.833, 6.779, 21.754], [7.95, 4.945, 20.069], [8.074, 0.068, 18.065], [0.975, 8.527, 23.762], [5.182, 5.196, 19.579], [2.723, 1.557, 19.989], [9.33, 3.32, 19.591], [2.688, 5.023, 20.171], [10.47, 5.011, 19.941], [0.975, 1.526, 23.763], [7.656, 0.978, 14.894], [6.225, 5.025, 23.761], [9.902, 9.246, 14.678], [5.222, 8.39, 19.543], [5.535, 10.408, 18.064], [5.736, 6.62, 15.999], [0.146, 6.724, 18.045], [8.338, 7.184, 11.09], [3.509, 9.57, 12.356], [1.499, 4.296, 13.016], [10.22, 1.598, 15.939], [7.688, 6.764, 18.27], [3.538, 9.448, 14.762], [5.847, 9.002, 14.991], [2.688, 8.505, 20.105], [5.841, 6.922, 14.666], [2.326, 8.837, 15.049], [5.455, 3.138, 18.146], [5.993, 5.432, 16.548], [1.496, 1.532, 17.939], [0.17, 8.513, 13.865], [1.922, 3.4, 12.057], [1.037, 3.952, 14.234], [9.882, 3.59, 15.594]]}, "structure_after_r2SCAN": {"cell_angstrom": [10.5, 10.5, 29.0], "elements": "O Si O Si O O O O O O Si O Si O O O O Si O Si O O O Si O O Si O O O O Si Si Si O O Si O Si O O O O O O O Si Si Si O Si O Si Si O Si O O O O Si O Si Si O O O O O O Si O O Hf O O Hf Hf Hf Hf O Hf O O Hf O Hf Hf Hf Hf O Hf O O O Hf O O Hf Hf O O O O O O O O O O O Hf Hf O O O O O Hf O Hf Hf O Hf Hf O O O Hf O O O O O O O Hf O O O O O O O O B O O Bi B O O O Bi O O B O O Bi B O O Bi", "tags": "01110011101001001010010001100110000011100011000111010000011110111111101121121222211212222111122112211222212212121121222121121112222112111112121111111111111111111111", "positions_angstrom": [[3.092, 1.121, 7.603], [7.351, 8.571, 11.066], [5.264, 6.004, 9.882], [5.529, 1.655, 11.055], [2.183, 6.984, 5.812], [3.866, 6.94, 7.853], [1.885, 2.093, 9.74], [7.068, 8.92, 9.55], [1.8, 8.017, 10.958], [9.058, 6.115, 8.521], [0.853, 9.193, 10.26], [5.565, 9.463, 7.445], [1.804, 0.98, 8.569], [0.036, 6.198, 10.647], [3.583, 2.873, 5.789], [0.832, 9.074, 6.451], [8.939, 1.352, 10.073], [8.568, 6.41, 7.011], [1.881, 10.021, 9.34], [7.041, 9.083, 8.007], [3.903, 4.361, 8.086], [1.601, 5.733, 12.553], [1.005, 6.893, 8.124], [4.42, 4.039, 6.572], [9.868, 6.897, 6.122], [5.971, 7.968, 11.656], [7.685, 1.919, 13.415], [9.535, 0.22, 5.443], [8.294, 2.97, 8.072], [0.094, 10.184, 11.295], [4.214, 2.62, 11.066], [8.001, 0.454, 5.975], [0.483, 0.132, 6.177], [3.167, 1.306, 5.998], [6.786, 10.088, 5.238], [8.024, 4.979, 6.388], [2.39, 6.491, 11.363], [6.387, 5.35, 12.136], [7.784, 4.52, 12.21], [7.524, 7.674, 7.253], [7.779, 2.079, 5.797], [0.487, 0.898, 7.624], [5.146, 10.62, 10.884], [9.067, 5.406, 12.677], [7.997, 10.326, 7.505], [5.934, 3.531, 6.779], [3.774, 6.914, 6.208], [7.982, 2.606, 9.65], [2.619, 2.253, 11.22], [10.135, 8.48, 9.457], [7.532, 3.424, 6.721], [3.894, 6.647, 12.02], [3.947, 5.738, 8.959], [5.308, 9.598, 5.848], [4.627, 8.132, 5.497], [0.841, 7.464, 6.6], [4.285, 0.281, 5.431], [6.441, 2.143, 9.799], [6.368, 1.707, 12.474], [7.999, 9.873, 11.745], [9.177, 0.465, 11.416], [4.343, 5.45, 5.744], [10.295, 6.869, 9.195], [5.407, 6.442, 11.456], [8.137, 3.809, 10.775], [3.206, 4.019, 17.734], [2.514, 0.883, 12.054], [2.674, 5.718, 9.967], [9.075, 1.481, 12.658], [1.712, 0.873, 5.366], [9.622, 6.706, 11.93], [7.746, 3.54, 13.508], [4.425, 3.823, 21.363], [7.353, 9.144, 17.976], [10.95, 10.4, 17.314], [9.626, 9.07, 23.318], [1.971, 8.967, 17.859], [10.922, 3.819, 22.946], [3.011, 9.071, 21.845], [5.674, 3.819, 22.948], [7.146, 10.819, 21.556], [7.16, 2.071, 18.211], [1.783, 8.591, 13.6], [9.675, 7.318, 21.36], [9.995, 10.777, 19.242], [9.625, 2.072, 23.318], [10.922, 7.318, 22.946], [10.924, 10.818, 22.947], [8.26, 2.069, 21.842], [1.969, 5.644, 18.145], [3.207, 10.687, 17.765], [4.565, 3.804, 19.217], [2.312, 8.91, 15.888], [9.674, 10.818, 21.361], [4.377, 9.072, 23.321], [7.254, 5.386, 17.902], [11.036, 2.079, 19.091], [4.376, 5.576, 23.322], [3.01, 5.572, 21.846], [4.563, 7.389, 19.291], [5.823, 8.12, 16.809], [1.567, 5.569, 23.368], [4.376, 2.072, 23.32], [9.626, 5.571, 23.319], [1.897, 7.321, 21.557], [3.243, 7.242, 17.8], [9.676, 3.819, 21.36], [6.819, 9.068, 23.366], [0.587, 4.271, 17.34], [7.148, 3.819, 21.557], [8.515, 3.734, 17.655], [5.674, 10.818, 22.947], [9.492, 10.743, 15.816], [8.561, 9.156, 19.666], [6.818, 2.069, 23.369], [10.174, 7.786, 12.948], [1.897, 3.819, 21.559], [1.897, 10.821, 21.558], [8.261, 5.569, 21.842], [8.544, 2.137, 19.74], [3.009, 2.07, 21.846], [9.865, 7.303, 19.238], [11.069, 9.059, 19.47], [8.26, 9.07, 21.843], [4.588, 10.799, 19.216], [7.982, 9.349, 16.02], [5.78, 2.016, 19.627], [4.425, 10.82, 21.362], [5.673, 7.318, 22.946], [7.146, 7.319, 21.556], [4.426, 7.322, 21.362], [8.526, 5.451, 19.664], [8.558, 0.505, 17.792], [1.568, 9.07, 23.37], [5.75, 5.752, 19.153], [3.286, 2.098, 19.58], [9.89, 3.841, 19.21], [3.279, 5.57, 19.765], [11.064, 5.528, 19.596], [1.568, 2.068, 23.37], [7.697, 1.202, 14.843], [6.818, 5.568, 23.368], [10.311, 9.689, 14.367], [5.791, 9.001, 19.331], [6.03, 10.907, 17.628], [6.216, 7.208, 15.76], [0.68, 7.237, 17.679], [8.352, 7.323, 11.15], [3.638, 9.623, 11.971], [1.583, 4.387, 12.943], [10.245, 2.087, 15.707], [8.268, 7.272, 17.947], [3.778, 9.695, 14.163], [5.962, 9.775, 15.203], [3.254, 9.054, 19.7], [6.133, 7.748, 14.512], [2.623, 9.082, 14.625], [5.998, 3.672, 17.746], [6.653, 5.98, 16.102], [2.017, 2.076, 17.496], [0.402, 8.711, 13.672], [1.904, 3.482, 11.963], [1.26, 4.053, 14.202], [10.033, 4.093, 15.441]]}, "run_times": ["melt and quench of 2 cells with the learned potential PET-MAD, 64 runs (164 atoms): 2,165 to 8,249 s each on 4 vCPUs (AMD EPYC, Intel Xeon).", "r²SCAN relaxation, 128 runs (164 atoms): 113 to 926 s each on 16 vCPUs (AMD EPYC, Intel Xeon).", "HSE06 single point, 4 runs (164 atoms): 850 to 1,168 s each on 16 vCPUs (Intel Xeon)."]}